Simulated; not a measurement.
{"formula": "CsSbF6", "space_group": "R-3", "property": "spin–orbit splittings at the band edges", "method": {"name": "r²SCAN with spin–orbit coupling", "program": "dft", "known_error": "In our tests on 11 semiconductors with no atom heavier than tellurium, r²SCAN's split-off energies were typically 5% under the measured ones (in Carrier and Wei, arXiv:cond-mat/0403409), while its gaps are usually too narrow, and its spin splittings have had only one test against measurement (Sakano et al., arXiv:1205.3005)."}, "notes": ["The bands, and so the gap, were made self-consistent with spin–orbit coupling, with no atom moved.", "The crystal has an inversion, which with time reversal keeps every level twofold, so no band's spins are split.", "Coordinates of k are in the reciprocal axes of the conventional cell.", "The remaining notes are on the crystal's structure and ground state.", "The gap of a halide in r²SCAN is typically 25 to 35% too narrow, by our tests."], "structure": {"cell": {"a": 7.867, "c": 8.088}, "sites": [["Cs", "3a", 0, 0, 0], ["Sb", "3b", 0, 0, 0.5], ["F", "18f", 0.051, 0.2156, 0.6376]], "relaxed_in": "r²SCAN", "starting_structure": "a measured one from the Crystallography Open Database"}, "values": {"r²SCAN_gap_without_the_coupling_eV": 6.39, "r²SCAN_gap_with_the_coupling_eV": 6.39, "valence_top_at": "zone-boundary point k = (0.5, 0, 0.5)", "conduction_bottom_at": "Γ", "valence_spin_splitting_meV": 0, "valence_spin_splitting_coefficient_α_eV_Å": 0, "conduction_spin_splitting_meV": 0, "conduction_spin_splitting_coefficient_α_eV_Å": 0}, "ground_state": {"method": "r²SCAN", "program": "dft", "energy_above_hull_meV_per_atom": 0, "magnetic_order": "none"}, "notes_on_the_results": {"notes": ["Without the coupling, the valence edge at the zone-boundary point k = (0.5, 0, 0.5) has three levels within 120 meV. With it, the second pair of levels there lies 75 meV lower than the first, and the third 127 meV lower. The closest fit to one threefold level has a split-off energy of 34 meV. That doesn't count as a value, since unrelated levels can fit so small an energy by chance.", "Without the coupling, the conduction edge isn't a threefold level that lies clear of the other bands, so it gets no split-off energy."]}, "run_times": {"this_property": ["r²SCAN+SOC single point with band energies (8 atoms, 81 k-points, with a search for the band edges over many further k-points): 7 s on 16 vCPUs (AMD EPYC)."]}}